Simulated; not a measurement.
{"formula": "CaRh2Ga3", "space_group": "P6/mmm", "property": "electric field gradients and quadrupole couplings", "method": {"name": "r²SCAN", "program": "dft", "known_error": "In our tests on 74 crystals, 83 quadrupole couplings of various elements lay typically 10% from the measured ones, and within 25% four times in five, though small ones can be far off."}, "notes": ["The gradients are for atoms at rest. Vzz is the tensor's principal value of largest size. A coupling is the size of eQVzz/h, for the isotope's tabulated quadrupole moment Q (Stone, IAEA, INDC(NDS)-0833, 2021). A site's number counts its element's sites in the structure's order."], "caution": "Some of these results are doubtful; see the notes after them.", "values": {"sites": {"Ca1": {"Vzz_1e21_V_per_m2": 5.88, "asymmetry": 0.0, "isotope": "43Ca", "quadrupole_coupling_size_MHz": 5.8, "highest_NQR_line_MHz": 1.24}, "Ca2": {"Vzz_1e21_V_per_m2": -1.54, "asymmetry": 0.0, "isotope": "43Ca", "quadrupole_coupling_size_MHz": 1.52, "highest_NQR_line_MHz": 0.325}, "Rh": {"Vzz_1e21_V_per_m2": null}, "Ga1": {"Vzz_1e21_V_per_m2": 11.1, "asymmetry": 0.01, "Vzz_axis": "along c", "isotope": "69Ga", "quadrupole_coupling_size_MHz": 46.0, "highest_NQR_line_MHz": 23.0}, "Ga2": {"Vzz_1e21_V_per_m2": 10.7, "asymmetry": 0.73, "Vzz_axis": "at right angles to c", "isotope": "69Ga", "quadrupole_coupling_size_MHz": 44.4, "highest_NQR_line_MHz": 24.1}}}, "structure": {"cell": {"a": 9.312, "c": 4.117}, "sites": [["Ca", "1a", 0, 0, 0], ["Ca", "2d", "1/3", "2/3", 0.5], ["Rh", "6l", 0.1846, 0.3692, 0], ["Ga", "3f", 0.5, 0, 0], ["Ga", "6k", 0.2901, 0, 0.5]], "relaxed_in": "r²SCAN", "starting_structure": "a guess, made by putting other elements into another crystal's structure, and relaxing or resizing it with learned potentials"}, "ground_state": {"method": "r²SCAN", "program": "dft", "energy_above_hull_meV_per_atom": 6, "magnetic_order": "none"}, "notes_on_the_results": {"notes": ["In 10²¹ V/m², Vzz comes out as −1.25 (asymmetry 0.11) at Rh. That isn't given as a value, since it changes much with the k-points.", "By Löwdin's projections, Ga1's p orbital along the axis of Vzz holds 0.64 electrons, and the two across it 0.84 each on average; Ga2's p orbital along the axis of Vzz holds 0.66 electrons, and the two across it 0.78 each on average. These counts move charge from anions to cations, so they compare only between sites with like neighbours, and to about 0.03 electron. In our tests an imbalance of under 0.2 electron followed the gradient poorly.", "At Ca1 and Ca2, a coarser mesh of k-points may change the gradient by up to a quarter, or by 0.04 × 10²¹ V/m² where it is small.", "The remaining notes are on the crystal's structure and ground state.", "The crystal lies 6 meV per atom above another structure of this formula, one built by analogy with a form of CaCo₂Ga₃, in space group Cmcm."]}, "run_times": {"this_property": ["r²SCAN single point with electric field gradients (18 atoms, 784 k-points): 22 s on 16 vCPUs (Intel Xeon).", "r²SCAN single point with electric field gradients (18 atoms, 324 k-points): 47 s on 4 vCPUs (Intel Xeon).", "r²SCAN single point (18 atoms, 324 k-points): 70 s on 4 vCPUs (Intel Xeon).", "Together these used 14 vCPU-minutes."]}}